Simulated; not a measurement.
{"formula": "Dy", "space_group": "P6_3/mmc", "property": "relaxed structure and ground state", "method": {"name": "MS2", "program": "VASP 6.6.1", "in_general": "The crystal is relaxed with density functional theory in VASP, a plane-wave PAW code, using MS2, a meta-GGA functional, with spin. DFT starts from a learned potential's guess (PET-MAD or PET-OMat) where that lies near the starting structure, and from the starting structure too where the guess goes far. A few collinear magnetic orders are tried wherever a moment survives, and the relaxation keeps the starting symmetry unless such an order lowers it. All this is at 0 K, for perfectly ordered crystals, without zero-point energy, spin–orbit coupling, a Hubbard U or long-range dispersion forces. VASP gives the energies, forces and stresses, and our own optimiser moves the atoms and the cell, with the stress corrected for the finite cutoff. In our tests, runs on one structure settled in states up to 0.17 eV per atom apart, and volumes were up to 8% too small.", "caveats": ["Holding 4f in the core can leave false steps in formation energy against La and Lu, which keep it in the valence. We haven't measured them in MS2. A frozen 4f shell overstates the lanthanides' contraction. In our r²SCAN tests against measured cells, insulators' volumes were typically 2% too large with Pr or Nd and 1 to 2% too small with Dy to Tm, against 0.5% too large with Y, La or Lu.", "Our PAW files hold the 4f electrons of Dy in the core, as those of a trivalent ion, so its 4f moments and levels are left out unless a method treats that shell by name."]}, "notes": ["Dy is calculated as trivalent, with its 4f electrons held in the core, so their moment and levels are left out.", "Holding 4f in the core can leave false steps in formation energy against La and Lu, which keep it in the valence. We haven't measured them in MS2. A frozen 4f shell overstates the lanthanides' contraction. In our r²SCAN tests against measured cells, insulators' volumes were typically 2% too large with Pr or Nd and 1 to 2% too small with Dy to Tm, against 0.5% too large with Y, La or Lu.", "This is the lowest state found from five collinear starts."], "values": {"volume_Å3_per_atom": 30.45, "density_g_per_cm3": 8.86, "formation_energy_eV_per_atom": 0.0, "band_gap_eV": 0.0, "magnetic_order_without_4f_moments": "none"}, "structure": {"cell": {"a": 3.562, "c": 5.541}, "sites": [["Dy", "2c", "1/3", "2/3", 0.25]], "relaxed_in": "MS2", "starting_structure": "a measured one from the Crystallography Open Database", "before_relaxation": {"space_group": "P6_3/mmc", "cell": {"a": 3.59, "c": 5.647}, "sites": [["Dy", "2c", "1/3", "2/3", 0.25]]}}, "measured": ["Measured at an unlisted temperature: a = 3.590 Å and c = 5.647 Å (Spedding et al., Acta Crystallographica, 1956; COD 9010993). The relaxed volume is 3.4% smaller."], "notes_on_the_results": {"notes": ["Relaxed Dy: space group P6_3/mmc, 2 atoms in the primitive cell, 30.45 Å³ per atom, 8.86 g/cm³", "Neighbours: Dy has 12 Dy (6 at 3.45 and 6 at 3.56 Å) [anticuboctahedron].", "Formation energy: 0.000 eV per atom, from hcp Dy (space group P6_3/mmc).", "Magnetism: no moments. Dy's 4f moment is left out, since its 4f electrons are held in the core.", "Band gap (MS2): none, so it is a metal. The density of states at the Fermi level, averaged over about 0.1 eV, is 1.75 per eV per atom."]}, "run_times": {"this_calculation": ["VASP, MS2 single point, 7 runs (light settings): from 18 s (2 atoms, 756 k-points) to 2.0 min (4 atoms, 378 k-points, spin-polarised) on 4 vCPUs (AMD EPYC), summing to 6.5 min.", "The learned potential PET-OMat, finite-difference Hessian to precondition DFT's relaxation, 4 runs (2 atoms): 9 to 11 s each on 4 vCPUs (AMD EPYC), summing to 41 s.", "VASP, MS2 relaxation, 2 runs (2 atoms): 48 s (847 k-points, 3 steps) and 2.7 min (2,250 k-points, 4 steps) on 4 vCPUs.", "VASP, MS2 relaxation, 2 runs (2 atoms, 2,250 k-points, spin-polarised, 4 steps): 2.2 to 3.1 min each on 16 vCPUs.", "VASP, MS2 single point with band energies (2 atoms, 847 k-points, bands at 174 k-points): 68 s on 4 vCPUs (AMD EPYC).", "Together these used 2.2 vCPU-hours."]}}